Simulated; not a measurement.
{"material": "amorphous SiO₂/largely crystalline HfO₂ with an oxide layer of 50% Ta and 50% Tl", "family": "dipole layers between amorphous silica and largely crystalline hafnia", "design": {"dopant": "Tl", "codopant": "Ta", "share": 50}, "added_cations_1e14_per_cm2": {"Ta": 3.63, "Tl": 3.63}, "method": "Learned potentials made this structure. NEP89 quenched the two films, and PET-MAD relaxed them, and then, with every mass set to 25 u, melted the middle of the stack at 5000 K, held it at 3200 K for 4.5 ps, cooled it to 1400 K in 9 ps and then to 100 K, and relaxed it. r²SCAN at 500 eV (PAW, Γ point, dipole correction) then relaxed it for up to 12 steps, towards 0.12 eV/Å. Atoms tagged 0 stayed where the potentials put them, and those tagged 2 moved as one body. The undoped stacks' and crystalline oxides' values were calculated beforehand in the DFT code, with the same PAW files. A threshold shift is the vacuum step of a blank, which is the same stack with a layer of HfO₂, less this stack's.", "check_against_measurements": "This method missed its check: for six elements, differences between mean shifts were 0.32 V off, where 0.25 was allowed and predicting no change gives 0.44. That supports a large change's direction, and not its size. The other quantities are unchecked. No measured shift was compared for Tl.", "limits": "There is no silicon channel, gate metal or fixed charge, and the layer was put at the interface by hand. The potentials have no explicit long-range electrostatics. PET-MAD's energies favour large dipoles more than r²SCAN's do, so it probably exaggerates differences between layers. The slab's free faces can set its gap. The melt's height is fixed by an assumed volume for each oxide, which the added thickness mostly repeats.", "note": "This is one small glass. Its step scatters from glass to glass by 0.6 to 1.2 V, depending on the layer, so only the mean of many is a prediction. A state's shares are as the DFT code divides it among the atoms, and another division would give other shares.", "zero_of_the_shifts": "The blank only adds HfO₂ to HfO₂, which should shift nothing, yet its vacuum step lies 0.26 ± 0.05 V from that of the stack with no layer, for an unknown cause. So the zero of these shifts is unsure by about that much, and those from the blank were mostly more negative than the measured ones.", "threshold_shift_of_all_cells_V": {"mean": -0.627, "standard_error": 0.073, "cells": 128, "mean_from_the_stack_with_no_layer": -0.362}, "r2SCAN": {"vacuum_step_hafnia_less_silica_eV": -1.523, "slab_gap_eV": 4.075, "highest_filled_state_shares": {"Si": 0.0, "O": 0.58, "Hf": 0.02, "Tl": 0.37, "Ta": 0.02}, "lowest_empty_state_shares": {"Si": 0.0, "O": 0.39, "Hf": 0.6, "Tl": 0.0, "Ta": 0.0}, "threshold_shift_V": -0.171, "largest_force_left_eV_per_angstrom": 0.081, "dopants": {"Ta": {"effective_coordination_number": 5.03, "oxygen_bond_angstrom": 1.931, "share_of_its_oxygens_on_Si": 0.5, "share_of_its_oxygens_on_Hf": 0.28}, "Tl": {"effective_coordination_number": 4.44, "oxygen_bond_angstrom": 2.772, "share_of_its_oxygens_on_Si": 0.55, "share_of_its_oxygens_on_Hf": 0.41}}, "Si_O_Si_bridges": 42, "oxygens_on_one_Si": 12, "O_O_bonds": 0}, "structure_from_the_learned_potentials": {"cell_angstrom": [10.5, 10.5, 30.0], "elements": "Si O O O O O Si O O O O O Si Si O Si O O O Si O O O Si O Si Si Si O O Si Si O Si Si Si O O O Si Si O Si O O Si O O O O O Si O Si O O O O Si O Si O Si O O O O O O O O O O O O O O O Hf Hf O O O O O Hf Hf Hf Hf O O O O O O O Hf O Hf Hf O Hf O Hf Hf O O O O O Hf O O O O O O Hf O O O Hf O O Hf Hf O Hf O O Hf O Hf Hf O Hf O O O O O O Hf Hf Tl Ta O Tl Ta Tl O O O O O O Tl O O Ta O O O Ta", "tags": "11011111001111111000010010000111011000100000100000101010101000101110011111122212122121211121221121222221222111211212211212111112221221221112221111111111111111111111", "positions_angstrom": [[9.697, 2.803, 11.641], [10.288, 8.864, 12.875], [5.498, 1.942, 8.042], [3.67, 8.681, 13.049], [0.202, 2.751, 12.905], [3.405, 7.648, 10.567], [2.417, 6.702, 9.688], [9.493, 4.778, 14.153], [8.62, 5.064, 6.942], [3.021, 6.167, 8.248], [3.713, 1.158, 12.699], [7.269, 4.868, 11.647], [6.406, 8.895, 11.222], [6.957, 3.494, 12.459], [3.734, 6.009, 12.586], [8.92, 8.069, 12.431], [9.268, 6.654, 11.76], [2.45, 4.68, 6.039], [6.457, 4.384, 8.271], [3.416, 8.642, 6.503], [3.221, 0.674, 7.682], [8.298, 5.906, 9.44], [1.993, 8.897, 7.299], [6.089, 3.212, 7.22], [0.669, 10.348, 15.005], [8.752, 9.887, 7.564], [2.376, 6.126, 6.734], [6.188, 8.374, 8.054], [5.011, 3.895, 6.216], [3.88, 1.665, 10.165], [2.567, 5.004, 12.081], [4.114, 2.296, 11.661], [9.232, 0.253, 6.265], [8.615, 5.441, 10.947], [1.932, 0.063, 16.003], [0.744, 7.982, 7.826], [3.233, 3.182, 8.035], [9.786, 8.64, 7.737], [1.081, 7.584, 9.362], [7.53, 5.58, 8.058], [8.826, 3.444, 6.843], [0.48, 1.343, 7.882], [0.002, 1.269, 6.323], [3.533, 9.895, 5.473], [2.015, 5.465, 10.629], [3.462, 3.5, 6.436], [7.404, 2.807, 6.372], [4.726, 8.61, 7.436], [8.807, 0.345, 8.884], [3.287, 2.171, 5.529], [1.422, 5.072, 13.202], [3.953, 1.818, 8.584], [9.726, 4.266, 10.962], [2.821, 0.724, 6.076], [3.087, 3.511, 11.883], [9.991, 2.781, 5.916], [5.606, 2.852, 11.878], [9.069, 2.975, 8.385], [4.131, 7.49, 12.052], [6.768, 6.92, 7.636], [9.789, 1.638, 8.943], [0.836, 6.633, 6.896], [0.424, 4.029, 13.914], [7.237, 9.408, 7.39], [5.784, 10.066, 12.148], [10.241, 1.788, 10.486], [8.017, 8.882, 11.363], [3.229, 7.18, 5.822], [1.272, 0.677, 5.562], [5.729, 7.526, 11.819], [8.191, 2.463, 12.131], [6.1, 8.801, 9.619], [1.021, 3.548, 15.328], [8.836, 5.149, 20.687], [8.823, 1.807, 20.865], [10.028, 5.269, 24.478], [1.971, 5.275, 24.517], [7.539, 3.527, 22.709], [2.272, 1.682, 19.146], [0.823, 0.019, 24.098], [6.481, 1.198, 17.472], [10.065, 3.518, 22.521], [1.972, 8.768, 24.517], [6.189, 8.973, 20.296], [4.772, 5.281, 24.459], [10.055, 0.148, 20.426], [3.403, 8.773, 22.983], [10.351, 3.559, 20.4], [0.051, 2.985, 16.967], [3.601, 8.786, 20.835], [4.774, 1.78, 24.461], [0.873, 1.833, 20.681], [10.065, 7.021, 22.521], [4.814, 7.025, 22.5], [1.156, 10.331, 19.309], [9.56, 4.847, 16.889], [8.656, 5.276, 23.005], [8.579, 0.018, 18.987], [8.655, 1.776, 23.005], [0.823, 7.021, 24.1], [7.541, 7.028, 22.71], [6.064, 0.029, 24.093], [4.773, 8.778, 24.457], [2.559, 8.864, 18.766], [0.824, 3.52, 24.1], [2.285, 0.021, 22.699], [4.813, 3.524, 22.504], [6.869, 8.9, 17.391], [6.903, 3.839, 14.051], [4.164, 5.282, 20.734], [6.065, 3.528, 24.092], [6.574, 3.789, 19.259], [9.043, 3.22, 18.702], [7.213, 5.278, 24.522], [3.567, 1.746, 20.888], [2.287, 3.524, 22.702], [10.028, 8.777, 24.477], [7.757, 8.495, 19.102], [5.416, 9.144, 15.215], [1.974, 1.77, 24.517], [6.648, 6.623, 19.326], [6.065, 7.028, 24.089], [6.086, 1.581, 20.409], [5.922, 0.98, 14.664], [4.92, 7.111, 20.263], [7.986, 5.18, 18.587], [4.015, 7.471, 18.568], [3.404, 1.773, 22.985], [7.215, 1.78, 24.527], [7.537, 0.03, 22.711], [4.847, 3.419, 20.263], [7.212, 8.78, 24.523], [3.403, 5.276, 22.985], [4.855, 10.495, 20.44], [2.284, 7.024, 22.698], [8.655, 8.779, 23.003], [9.154, 8.73, 20.818], [10.131, 7.86, 16.015], [3.784, 3.014, 18.68], [4.812, 0.026, 22.504], [10.032, 1.77, 24.473], [10.063, 0.017, 22.518], [10.309, 6.779, 20.433], [7.549, 1.86, 19.1], [1.586, 10.092, 11.575], [6.659, 10.356, 16.132], [8.255, 8.036, 13.906], [4.438, 2.968, 16.221], [8.183, 4.24, 15.472], [4.899, 6.904, 16.204], [3.728, 0.132, 18.806], [1.543, 1.336, 17.025], [8.741, 2.563, 15.992], [3.252, 0.35, 15.11], [1.069, 3.325, 18.634], [0.928, 5.174, 20.644], [1.23, 6.321, 16.849], [1.183, 7.633, 19.39], [2.193, 9.204, 16.851], [9.707, 9.088, 14.825], [7.025, 5.033, 16.744], [9.084, 6.947, 18.757], [8.42, 10.294, 15.559], [4.645, 10.319, 13.798]]}, "structure_after_r2SCAN": {"cell_angstrom": [10.5, 10.5, 30.0], "elements": "Si O O O O O Si O O O O O Si Si O Si O O O Si O O O Si O Si Si Si O O Si Si O Si Si Si O O O Si Si O Si O O Si O O O O O Si O Si O O O O Si O Si O Si O O O O O O O O O O O O O O O Hf Hf O O O O O Hf Hf Hf Hf O O O O O O O Hf O Hf Hf O Hf O Hf Hf O O O O O Hf O O O O O O Hf O O O Hf O O Hf Hf O Hf O O Hf O Hf Hf O Hf O O O O O O Hf Hf Tl Ta O Tl Ta Tl O O O O O O Tl O O Ta O O O Ta", "tags": "11011111001111111000010010000111011000100000100000101010101000101110011111122212122121211121221121222221222111211212211212111112221221221112221111111111111111111111", "positions_angstrom": [[9.812, 2.679, 11.609], [10.383, 8.636, 12.763], [5.498, 1.942, 8.042], [3.757, 8.569, 12.984], [0.366, 2.573, 12.825], [3.447, 7.564, 10.544], [2.412, 6.645, 9.697], [9.636, 4.484, 14.157], [8.62, 5.064, 6.942], [3.021, 6.167, 8.248], [3.827, 1.032, 12.732], [7.317, 4.664, 11.584], [6.493, 8.779, 11.173], [7.052, 3.282, 12.393], [3.823, 5.908, 12.555], [8.981, 7.92, 12.334], [9.295, 6.462, 11.769], [2.45, 4.68, 6.039], [6.457, 4.384, 8.271], [3.416, 8.642, 6.503], [3.221, 0.674, 7.682], [8.317, 5.847, 9.441], [1.993, 8.897, 7.299], [6.089, 3.212, 7.22], [0.882, 9.965, 14.845], [8.752, 9.887, 7.564], [2.376, 6.126, 6.734], [6.188, 8.374, 8.054], [5.011, 3.895, 6.216], [3.888, 1.57, 10.154], [2.659, 4.891, 12.077], [4.194, 2.152, 11.654], [9.232, 0.253, 6.265], [8.652, 5.285, 10.911], [2.093, -0.376, 15.915], [0.744, 7.982, 7.826], [3.233, 3.182, 8.035], [9.786, 8.64, 7.737], [1.086, 7.544, 9.363], [7.53, 5.58, 8.058], [8.826, 3.444, 6.843], [0.48, 1.343, 7.882], [0.002, 1.269, 6.323], [3.533, 9.895, 5.473], [2.042, 5.402, 10.661], [3.462, 3.5, 6.436], [7.404, 2.807, 6.372], [4.726, 8.61, 7.436], [8.807, 0.345, 8.884], [3.287, 2.171, 5.529], [1.576, 4.874, 13.27], [3.953, 1.818, 8.584], [9.792, 4.137, 10.923], [2.821, 0.724, 6.076], [3.231, 3.419, 11.858], [9.991, 2.781, 5.916], [5.723, 2.617, 11.8], [9.069, 2.975, 8.385], [4.213, 7.377, 11.995], [6.768, 6.92, 7.636], [9.789, 1.638, 8.943], [0.836, 6.633, 6.896], [0.582, 3.775, 13.916], [7.237, 9.408, 7.39], [5.918, 9.947, 12.118], [10.352, 1.695, 10.445], [8.107, 8.72, 11.236], [3.229, 7.18, 5.822], [1.272, 0.677, 5.562], [5.81, 7.401, 11.742], [8.318, 2.289, 12.086], [6.093, 8.785, 9.606], [1.158, 3.168, 15.295], [8.915, 4.547, 20.576], [8.901, 1.196, 20.771], [10.093, 4.641, 24.369], [2.036, 4.646, 24.408], [7.604, 2.898, 22.6], [2.343, 1.099, 19.048], [0.888, -0.609, 23.989], [6.569, 0.656, 17.433], [10.13, 2.89, 22.411], [2.037, 8.14, 24.408], [6.244, 8.379, 20.152], [4.837, 4.652, 24.35], [10.137, -0.464, 20.317], [3.468, 8.145, 22.873], [10.435, 2.967, 20.301], [0.146, 2.493, 16.888], [3.658, 8.17, 20.708], [4.839, 1.152, 24.351], [0.938, 1.226, 20.573], [10.13, 6.392, 22.412], [4.878, 6.397, 22.391], [1.239, 9.726, 19.207], [9.659, 4.35, 16.866], [8.721, 4.648, 22.896], [8.663, -0.577, 18.896], [8.72, 1.148, 22.896], [0.888, 6.393, 23.99], [7.606, 6.4, 22.6], [6.129, -0.6, 23.983], [4.837, 8.15, 24.347], [2.638, 8.277, 18.626], [0.889, 2.892, 23.99], [2.35, -0.608, 22.59], [4.878, 2.896, 22.395], [6.985, 8.353, 17.234], [6.988, 3.586, 13.984], [4.241, 4.668, 20.621], [6.13, 2.899, 23.983], [6.669, 3.192, 19.219], [9.131, 2.612, 18.586], [7.277, 4.65, 24.413], [3.627, 1.132, 20.783], [2.352, 2.896, 22.593], [10.093, 8.149, 24.368], [7.822, 7.918, 18.975], [5.558, 8.824, 15.052], [2.039, 1.142, 24.408], [6.71, 6.044, 19.217], [6.13, 6.4, 23.98], [6.152, 0.964, 20.326], [6.137, 0.677, 14.668], [4.968, 6.502, 20.129], [8.054, 4.604, 18.528], [4.081, 6.868, 18.429], [3.469, 1.145, 22.876], [7.28, 1.152, 24.418], [7.602, -0.598, 22.601], [4.924, 2.803, 20.166], [7.277, 8.151, 24.414], [3.468, 4.647, 22.876], [4.914, 9.887, 20.335], [2.349, 6.395, 22.588], [8.72, 8.151, 22.894], [9.22, 8.119, 20.71], [10.267, 7.438, 15.824], [3.872, 2.409, 18.581], [4.877, -0.602, 22.394], [10.097, 1.142, 24.364], [10.128, -0.611, 22.409], [10.383, 6.196, 20.32], [7.634, 1.278, 19.052], [1.672, 9.993, 11.587], [6.837, 9.904, 16.056], [8.292, 7.939, 13.798], [4.467, 2.578, 16.11], [8.304, 3.828, 15.406], [5.134, 6.536, 16.032], [3.801, -0.462, 18.701], [1.61, 0.83, 16.959], [8.878, 2.134, 15.805], [3.434, 0.072, 15.131], [1.158, 2.776, 18.567], [0.99, 4.589, 20.575], [1.348, 5.874, 16.67], [1.253, 7.043, 19.257], [2.338, 8.729, 16.705], [9.867, 8.767, 14.739], [7.098, 4.503, 16.699], [9.147, 6.377, 18.658], [8.651, 9.94, 15.638], [4.803, 10.134, 13.756]]}, "run_times": ["melt and quench of 2 cells with the learned potential PET-MAD, 64 runs (164 atoms): 2,117 to 5,622 s each on 4 vCPUs (AMD EPYC, Intel Xeon).", "r²SCAN relaxation, 128 runs (164 atoms): 115 to 777 s each on 16 vCPUs (AMD EPYC, Intel Xeon).", "HSE06 single point, 4 runs (164 atoms): 643 to 810 s each on 16 vCPUs (AMD EPYC)."]}